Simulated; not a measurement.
{"material": "V₃Si on AlGaSb₂(001)", "family": "semiconductors under one contact", "design": {"semiconductor": "AlGaSb2", "face": "(001)", "contact": "V3Si"}, "name": "V₃Si on AlGaSb₂(001)", "semiconductor": "AlGaSb2", "semiconductor_face": "(001)", "contact": "V3Si", "contact_structure": "A15", "contact_space_group": "Pm-3n", "spin": "none, so any magnetic order is left out", "terminating_element": null, "segregated_element": null, "method": "Periodic cells of alternating semiconductor and contact, each with two interfaces and its own orientation of the contact, which takes the strain. The learned potential PET-MAD chose each cell's endings and arrangement. Our DFT code then relaxed all but the semiconductor's middle in r²SCAN (PAW, 480 eV). A barrier joins r²SCAN's Fermi level to the bulk's HSE06 band edges through the electrostatic potential in that middle, with spin–orbit coupling in the valence edge. It and the interface energy are means of the cell's two interfaces. The interface energy is against the bulk semiconductor and the strained contact, whose strain energy is the learned potential's, at the chemical potentials given, which are in the middle of any range that is left free, and against the pure element for any added atoms. That with no reservoir has each cell at the potentials that favour it least, of those that the two crystals allow with the difference between the two mixed elements held as given. A relaxation has settled once its forces are under 0.12 eV/Å and the next step promises under 0.03 eV, or once they are under 0.35 eV/Å and two steps have gained under 0.03 eV.", "check_against_measurements": {"summary": "The calculated electron barriers were compared with 84 published values, for cleanly laid metals and a few silicides on 16 semiconductors, and their difference between two semiconductors under one contact was 0.42 eV off (root mean square), or 0.38 eV without two partly finished cases. Diamond, SiC, GaN and ZnO were then set aside, as their barriers had been 0.6 to 1.2 eV off in separate checks of changing the contact, and on the other eleven it was 0.30 eV off, against 0.58 eV for predicting none, with barriers that were 0.16 eV too low on average, and nearly 0.4 eV on ZnS, ZnTe and CdTe. The difference between two contacts on one III–V crystal was worse than predicting none, and so was that between two nitrides or other such compounds on Si or Ge. On Ge, counting a later comparison, six of the seven contacts that were calculated under 0.35 eV measure 0.49 to 0.60. The ordered alloys, InAs, GaSb, AlSb, AlP, BP, BAs, BeTe, CdSe, the polar faces of CdS, compound contacts on any of these but Si and Ge, hole barriers, interface energies and the effect of changing the face are unchecked.", "properties": {"electron barrier": {"bar": "missed, with an error in a change of 0.42 eV, against a bar of 0.40 and 1.50 for predicting no change, once two partly finished cases are counted", "least_change_taken_as_resolved": "0.45 eV"}}, "failed": {"a barrier's change between two contacts on one III–V crystal": "an error in a change of 0.22 eV, against a bar of 0.40 and 0.17 for predicting no change", "a barrier's change between two nitrides or other such compounds on Si or Ge": "an error in a change of 0.36 eV, against a bar of 0.40 and 0.26 for predicting no change"}}, "notes": ["with one cell, the barrier is that of the arrangement found, and another search could give a different one", "every interface is clean and at 0 K; the search lets the outer 3 to 4 Å of each crystal mix, which for a reactive metal can take up most or all of the contact, as that may be only 11 Å thick", "the search is short and can miss the lowest arrangement, and the barriers have no image lowering or band bending", "the k-mesh is shifted to leave out the zone's centre, so states at a band's very edge aren't sampled; a negative barrier means that the Fermi level lies in the band, and its size is rough", "VASP supplied the band edges' small steps from the k-mesh to the true extrema, and the spin–orbit shift", "the two mixed elements' chemical potentials differ as the energies of formation of AlSb and GaSb do, or as nearly as the contact allows", "AlGaSb₂ is an ordered crystal, which stands for the alloy with equal parts", "a parent compound's calculated gap is 0.2 to 0.4 eV too narrow, so this crystal's is probably narrower than the real alloy's"], "caution": "Some of these results are doubtful; see the notes after them.", "electron_barrier_eV": 0.51, "hole_barrier_eV": 0.34, "hse06_band_gap_eV": 0.85, "interface_energy_J_per_m2": 1.39, "interface_energy_with_no_reservoir_J_per_m2": 1.42, "values_are": "means over the cells", "cells_without_a_result": 0, "barrier_standard_error_eV": 0.14, "barrier_standard_error_is": "from the 0.14 eV by which such a contact's cells usually scatter", "chemical_potentials_against_the_elements_eV": {"Al": -0.3, "Ga": -0.23, "Sb": -0.23, "V": -0.34, "Si": -1.01}, "cells": [{"contact_face": "(100)", "contact_strains_percent": [4.2, 4.2], "area_angstrom2": 95.0, "formula": "Al20Ga24Sb44Si23V68", "electron_barrier_eV": 0.51, "hole_barrier_eV": 0.34, "interface_energy_J_per_m2": 1.39, "rough_electron_barriers_at_the_semiconductors_upper_and_lower_faces_from_the_field_in_its_middle_eV": [0.61, 0.4], "k_mesh": [4, 4, 1], "largest_force_eV_per_angstrom": 0.085, "relaxation_settled": true, "thickest_mixed_layer_angstrom": 0.0, "contact_atoms": 91, "contact_atoms_over_3.6_angstrom_from_the_semiconductors": 58, "structure_from_the_learned_potential": {"lattice_angstrom": [[4.358, 8.716, 0.0], [-8.716, 4.358, 0.0], [-3.698, 2.964, 39.232]], "species": ["V", "V", "V", "V", "V", "V", "V", "Si", "Si", "V", "Si", "Si", "V", "V", "V", "V", "Si", "Si", "Si", "Si", "V", "V", "V", "V", "V", "V", "V", "V", "Ga", "Ga", "Sb", "Ga", "Ga", "Sb", "Sb", "Sb", "Sb", "Al", "Al", "Al", "Al", "Al", "Sb", "Sb", "Sb", "Sb", "Sb", "Ga", "Ga", "Ga", "Ga", "Ga", "Sb", "Sb", "Sb", "Sb", "Sb", "Al", "Al", "Al", "Al", "Al", "Sb", "Sb", "Sb", "Sb", "Sb", "Ga", "Ga", "Ga", "Ga", "Ga", "Sb", "Sb", "Sb", "Sb", "Sb", "Al", "Al", "Al", "Al", "Al", "Sb", "Sb", "Sb", "Sb", "Sb", "Ga", "Ga", "Ga", "Ga", "Ga", "Sb", "Sb", "Sb", "Sb", "Sb", "Al", "Al", "Al", "Al", "Al", "Sb", "Sb", "Sb", "Sb", "Sb", "Sb", "Ga", "Ga", "Ga", "Ga", "Ga", "Sb", "Sb", "Sb", "V", "V", "V", "V", "V", "V", "Si", "V", "V", "Si", "Si", "V", "V", "V", "V", "V", "Si", "Si", "V", "Si", "V", "Si", "V", "V", "V", "V", "V", "V", "V", "V", "V", "V", "V", "V", "V", "V", "V", "V", "V", "Si", "Si", "Si", "Si", "V", "V", "V", "V", "V", "V", "V", "V", "V", "V", "V", "V", "Si", "Si", "Si", "Si", "V", "V", "V", "V"], "cartesian_positions_angstrom": [[-4.968, 5.969, -17.099], [-0.606, 3.796, -17.116], [-7.076, 7.014, -17.116], [-2.706, 4.856, -17.102], [1.576, 8.162, -17.099], [-4.887, 11.385, -17.092], [-0.534, 9.209, -17.074], [-2.749, 2.146, -17.084], [-4.916, 8.671, -17.057], [-2.788, 10.329, -17.041], [-0.586, 6.518, -17.04], [-7.11, 4.308, -17.035], [-0.578, 1.043, -15.959], [1.602, 5.415, -15.947], [-4.908, 3.25, -15.881], [-2.751, 7.595, -15.802], [0.539, 3.263, -14.944], [-3.83, 5.431, -14.924], [2.678, 7.545, -14.922], [-1.622, 9.786, -14.874], [-2.15, 3.257, -14.884], [-5.514, 7.556, -14.851], [-6.541, 5.472, -14.843], [1.096, 9.784, -14.833], [-1.086, 5.386, -14.813], [0.027, 7.619, -14.81], [-4.413, 9.784, -14.81], [-3.402, 11.992, -14.741], [1.09, 5.67, -13.387], [-4.217, 3.16, -13.326], [-0.665, 1.154, -13.341], [-2.228, 7.422, -13.278], [-3.06, 10.08, -12.649], [-1.867, 4.347, -12.3], [-6.386, 4.274, -12.309], [-5.584, 8.666, -12.277], [0.834, 8.66, -12.285], [-2.089, 2.029, -10.922], [2.088, 6.562, -10.915], [-2.248, 6.619, -10.862], [-6.412, 6.531, -10.751], [-2.152, 10.909, -10.542], [-0.049, 6.497, -9.286], [0.042, 2.16, -9.28], [-4.463, 10.975, -9.234], [-4.3, 6.522, -9.167], [-4.233, 2.176, -9.201], [-4.345, 4.333, -7.658], [-4.37, 8.763, -7.699], [-0.001, 0.03, -7.674], [-0.014, 4.346, -7.713], [0.008, 8.678, -7.706], [-6.537, 4.358, -6.152], [2.179, 4.358, -6.152], [2.179, 8.716, -6.152], [-2.179, 4.358, -6.152], [-2.179, 8.716, -6.152], [-2.179, 10.896, -4.608], [-6.537, 6.537, -4.608], [2.179, 6.537, -4.608], [-2.179, 2.179, -4.608], [-2.179, 6.537, -4.608], [-4.358, 2.179, -3.064], [-4.358, 6.537, -3.064], [-4.358, 10.896, -3.064], [0.0, 2.179, -3.064], [0.0, 6.537, -3.064], [-4.358, 4.358, -1.532], [-4.358, 8.716, -1.532], [0.0, 0.0, -1.532], [0.0, 4.358, -1.532], [0.0, 8.716, -1.532], [-6.537, 4.358, 0.0], [2.179, 4.358, 0.0], [2.179, 8.716, 0.0], [-2.179, 4.358, 0.0], [-2.179, 8.716, 0.0], [-2.179, 10.896, 1.544], [-6.537, 6.537, 1.544], [2.179, 6.537, 1.544], [-2.179, 2.179, 1.544], [-2.179, 6.537, 1.544], [-4.358, 2.179, 3.088], [-4.358, 6.537, 3.088], [-4.358, 10.896, 3.088], [0.0, 2.179, 3.088], [0.0, 6.537, 3.088], [-4.358, 4.358, 4.62], [-4.358, 8.716, 4.62], [0.0, 0.0, 4.62], [0.0, 4.358, 4.62], [0.0, 8.716, 4.62], [-6.537, 4.358, 6.152], [2.179, 4.358, 6.152], [2.179, 8.716, 6.152], [-2.179, 4.358, 6.152], [-2.179, 8.716, 6.152], [-2.088, 10.9, 7.758], [-6.526, 6.496, 7.672], [2.271, 6.509, 7.654], [-2.246, 2.212, 7.738], [-2.27, 6.577, 7.671], [0.024, 6.943, 9.012], [-0.003, 1.756, 9.123], [-4.316, 10.688, 9.242], [-4.422, 6.312, 9.244], [-4.306, 2.396, 9.469], [-1.143, 4.907, 10.706], [0.908, 8.901, 10.723], [-4.757, 8.436, 10.758], [3.718, 8.452, 10.778], [-3.848, 4.469, 11.307], [0.281, 2.706, 11.558], [-2.041, 8.398, 11.678], [1.993, 5.982, 11.69], [-6.471, 5.086, 12.795], [2.237, 8.823, 13.009], [-4.223, 6.874, 13.08], [-2.069, 5.762, 13.098], [0.096, 9.959, 13.107], [-6.373, 7.933, 13.129], [-2.152, 10.982, 13.141], [-2.07, 2.878, 13.133], [0.053, 4.666, 13.178], [-4.299, 12.049, 13.198], [-4.265, 9.483, 13.301], [0.078, 7.296, 13.313], [-4.201, 3.994, 14.0], [0.046, 1.857, 14.113], [2.283, 6.204, 14.32], [-2.096, 8.397, 14.337], [-5.886, 6.236, 15.306], [-3.204, 6.176, 15.33], [-0.977, 10.585, 15.339], [-2.657, 1.808, 15.329], [3.346, 8.408, 15.355], [-7.004, 3.974, 15.329], [1.17, 4.001, 15.359], [-1.542, 4.052, 15.337], [-4.838, 8.328, 15.422], [0.653, 8.428, 15.431], [-3.696, 10.612, 15.446], [-0.487, 6.156, 15.447], [0.09, 1.837, 16.426], [-4.266, 4.022, 16.41], [2.271, 6.205, 16.538], [-2.089, 8.379, 16.532], [-6.427, 7.798, 17.627], [-2.073, 5.619, 17.618], [-4.228, 12.2, 17.639], [0.131, 10.019, 17.62], [0.047, 4.562, 17.633], [-4.307, 6.736, 17.612], [2.252, 8.958, 17.64], [-2.104, 11.142, 17.623], [-6.444, 5.11, 17.591], [-2.095, 2.93, 17.607], [-4.271, 9.466, 17.672], [0.089, 7.294, 17.673], [0.088, 1.838, 18.756], [-4.272, 4.02, 18.747], [2.271, 6.204, 18.766], [-2.092, 8.382, 18.763], [-5.896, 6.231, 19.866], [-1.529, 4.04, 19.885], [-3.719, 10.597, 19.913], [0.658, 8.409, 19.912], [-4.835, 8.353, 19.906], [-0.466, 6.161, 19.903], [-7.016, 3.997, 19.875], [-2.641, 1.812, 19.89], [1.178, 4.019, 19.887], [-3.183, 6.2, 19.87], [3.352, 8.382, 19.911], [-1.002, 10.556, 19.88], [0.088, 1.845, 21.077], [-4.259, 4.011, 21.017], [2.271, 6.198, 21.072], [-2.09, 8.382, 21.059]]}, "structure_relaxed_in_r2scan": {"lattice_angstrom": [[4.358, 8.716, 0.0], [-8.716, 4.358, 0.0], [-3.747, 2.969, 39.245]], "species": ["V", "V", "V", "V", "V", "V", "V", "Si", "Si", "V", "Si", "Si", "V", "V", "V", "V", "Si", "Si", "Si", "Si", "V", "V", "V", "V", "V", "V", "V", "V", "Ga", "Ga", "Sb", "Ga", "Ga", "Sb", "Sb", "Sb", "Sb", "Al", "Al", "Al", "Al", "Al", "Sb", "Sb", "Sb", "Sb", "Sb", "Ga", "Ga", "Ga", "Ga", "Ga", "Sb", "Sb", "Sb", "Sb", "Sb", "Al", "Al", "Al", "Al", "Al", "Sb", "Sb", "Sb", "Sb", "Sb", "Ga", "Ga", "Ga", "Ga", "Ga", "Sb", "Sb", "Sb", "Sb", "Sb", "Al", "Al", "Al", "Al", "Al", "Sb", "Sb", "Sb", "Sb", "Sb", "Ga", "Ga", "Ga", "Ga", "Ga", "Sb", "Sb", "Sb", "Sb", "Sb", "Al", "Al", "Al", "Al", "Al", "Sb", "Sb", "Sb", "Sb", "Sb", "Sb", "Ga", "Ga", "Ga", "Ga", "Ga", "Sb", "Sb", "Sb", "V", "V", "V", "V", "V", "V", "Si", "V", "V", "Si", "Si", "V", "V", "V", "V", "V", "Si", "Si", "V", "Si", "V", "Si", "V", "V", "V", "V", "V", "V", "V", "V", "V", "V", "V", "V", "V", "V", "V", "V", "V", "Si", "Si", "Si", "Si", "V", "V", "V", "V", "V", "V", "V", "V", "V", "V", "V", "V", "Si", "Si", "Si", "Si", "V", "V", "V", "V"], "cartesian_positions_angstrom": [[-4.898, 5.953, -17.094], [-0.548, 3.807, -17.118], [-7.049, 7.033, -17.116], [-2.685, 4.864, -17.07], [1.63, 8.155, -17.061], [-4.863, 11.395, -17.091], [-0.511, 9.2, -17.074], [-2.718, 2.148, -17.1], [-4.877, 8.66, -17.074], [-2.72, 10.31, -17.035], [-0.542, 6.516, -17.064], [-7.052, 4.308, -17.065], [-0.52, 1.064, -16.006], [1.648, 5.406, -15.978], [-4.891, 3.247, -15.896], [-2.711, 7.574, -15.873], [0.588, 3.262, -14.994], [-3.824, 5.43, -14.938], [2.752, 7.541, -14.942], [-1.576, 9.759, -14.902], [-2.129, 3.269, -14.874], [-5.472, 7.572, -14.835], [-6.52, 5.471, -14.843], [1.119, 9.768, -14.829], [-1.044, 5.39, -14.812], [0.035, 7.617, -14.779], [-4.38, 9.799, -14.817], [-3.311, 11.916, -14.785], [1.186, 5.589, -13.443], [-4.212, 3.164, -13.341], [-0.648, 1.19, -13.353], [-2.351, 7.43, -13.351], [-3.032, 10.064, -12.66], [-1.845, 4.254, -12.273], [-6.356, 4.269, -12.317], [-5.543, 8.678, -12.22], [1.008, 8.66, -12.248], [-2.188, 2.034, -10.789], [2.15, 6.569, -10.886], [-2.263, 6.599, -10.949], [-6.451, 6.511, -10.781], [-2.19, 10.912, -10.54], [-0.06, 6.506, -9.337], [0.023, 2.156, -9.262], [-4.455, 10.987, -9.171], [-4.313, 6.526, -9.204], [-4.31, 2.185, -9.134], [-4.351, 4.374, -7.642], [-4.372, 8.741, -7.694], [0.007, 0.048, -7.642], [-0.017, 4.363, -7.721], [0.002, 8.654, -7.7], [-6.537, 4.358, -6.152], [2.179, 4.358, -6.152], [2.179, 8.716, -6.152], [-2.179, 4.358, -6.152], [-2.179, 8.716, -6.152], [-2.179, 10.896, -4.608], [-6.537, 6.537, -4.608], [2.179, 6.537, -4.608], [-2.179, 2.179, -4.608], [-2.179, 6.537, -4.608], [-4.358, 2.179, -3.064], [-4.358, 6.537, -3.064], [-4.358, 10.896, -3.064], [0.0, 2.179, -3.064], [0.0, 6.537, -3.064], [-4.358, 4.358, -1.532], [-4.358, 8.716, -1.532], [0.0, 0.0, -1.532], [0.0, 4.358, -1.532], [0.0, 8.716, -1.532], [-6.537, 4.358, 0.0], [2.179, 4.358, 0.0], [2.179, 8.716, 0.0], [-2.179, 4.358, 0.0], [-2.179, 8.716, 0.0], [-2.179, 10.896, 1.544], [-6.537, 6.537, 1.544], [2.179, 6.537, 1.544], [-2.179, 2.179, 1.544], [-2.179, 6.537, 1.544], [-4.358, 2.179, 3.088], [-4.358, 6.537, 3.088], [-4.358, 10.896, 3.088], [0.0, 2.179, 3.088], [0.0, 6.537, 3.088], [-4.358, 4.358, 4.62], [-4.358, 8.716, 4.62], [0.0, 0.0, 4.62], [0.0, 4.358, 4.62], [0.0, 8.716, 4.62], [-6.537, 4.358, 6.152], [2.179, 4.358, 6.152], [2.179, 8.716, 6.152], [-2.179, 4.358, 6.152], [-2.179, 8.716, 6.152], [-2.127, 10.899, 7.775], [-6.506, 6.495, 7.662], [2.256, 6.509, 7.675], [-2.202, 2.216, 7.745], [-2.233, 6.577, 7.676], [0.033, 6.955, 9.087], [0.037, 1.729, 9.132], [-4.351, 10.652, 9.303], [-4.398, 6.303, 9.232], [-4.298, 2.399, 9.416], [-1.179, 4.878, 10.678], [0.915, 8.959, 10.734], [-4.884, 8.366, 10.781], [3.688, 8.459, 10.788], [-3.881, 4.419, 11.281], [0.515, 2.861, 11.437], [-2.056, 8.489, 11.706], [1.997, 6.054, 11.753], [-6.492, 5.07, 12.811], [2.226, 8.834, 13.032], [-4.231, 6.882, 13.067], [-2.073, 5.73, 13.099], [0.1, 9.953, 13.13], [-6.351, 7.951, 13.118], [-2.144, 10.994, 13.193], [-2.085, 2.852, 13.146], [0.018, 4.662, 13.159], [-4.344, 12.079, 13.196], [-4.253, 9.519, 13.316], [0.057, 7.278, 13.35], [-4.224, 3.97, 13.976], [0.026, 1.832, 14.081], [2.275, 6.219, 14.398], [-2.104, 8.375, 14.379], [-5.91, 6.21, 15.305], [-3.225, 6.154, 15.337], [-0.981, 10.595, 15.376], [-2.665, 1.837, 15.351], [3.358, 8.43, 15.383], [-6.995, 4.004, 15.323], [1.145, 3.978, 15.362], [-1.571, 4.02, 15.312], [-4.837, 8.324, 15.396], [0.632, 8.42, 15.429], [-3.693, 10.602, 15.448], [-0.512, 6.167, 15.452], [0.066, 1.85, 16.431], [-4.276, 4.014, 16.434], [2.251, 6.195, 16.519], [-2.1, 8.372, 16.526], [-6.444, 7.773, 17.62], [-2.076, 5.606, 17.611], [-4.219, 12.209, 17.646], [0.136, 10.038, 17.634], [0.022, 4.552, 17.63], [-4.337, 6.721, 17.617], [2.235, 8.97, 17.637], [-2.112, 11.163, 17.641], [-6.455, 5.111, 17.598], [-2.104, 2.936, 17.62], [-4.277, 9.461, 17.663], [0.08, 7.295, 17.675], [0.086, 1.844, 18.77], [-4.285, 4.02, 18.772], [2.277, 6.199, 18.747], [-2.106, 8.384, 18.769], [-5.903, 6.246, 19.878], [-1.513, 4.042, 19.893], [-3.74, 10.606, 19.91], [0.652, 8.408, 19.911], [-4.84, 8.354, 19.9], [-0.458, 6.155, 19.906], [-7.034, 3.994, 19.884], [-2.645, 1.795, 19.903], [1.183, 4.026, 19.891], [-3.18, 6.199, 19.866], [3.339, 8.381, 19.908], [-1.014, 10.557, 19.896], [0.076, 1.844, 21.069], [-4.263, 4.014, 21.031], [2.26, 6.205, 21.07], [-2.088, 8.377, 21.056]]}}], "notes_on_the_results": {"notes": ["along (001) this ordered alloy is a stack of pure planes, and the search tried only three of each face's four endings, so which parent compound's layer meets the contact, and a surplus of up to a plane, may come from that limit or from only a slight preference"]}, "run_times": ["structure search with the learned potential PET-MAD, 2 runs (88 to 179 atoms): 747 to 1,008 s each on 16 vCPUs (AMD EPYC, Intel Xeon).", "r²SCAN relaxation in our DFT code (179 atoms): 376 s on 16 vCPUs (AMD EPYC).", "r²SCAN single point in our DFT code (179 atoms): 969 s on 60 vCPUs (Intel Xeon)."]}